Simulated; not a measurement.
{"material": "amorphous Nb₀.₆Si₀.₄O₁.₄N₀.₆ on GaN", "family": "amorphous insulators on GaN and silicon carbide", "design": {"channel": "GaN", "host": "Nb", "guest": "Si", "share": 0.4, "nitrogen": 0.3}, "what": "one periodic stack of amorphous Nb₀.₆Si₀.₄O₁.₄N₀.₆ and GaN(0001), with two interfaces", "formula": "Ga120Nb23H18N145O59Si15", "method": "Quenched from the melt with the learned potential PET-MAD, and partly relaxed in r²SCAN with the channel's inner planes held. The barriers use this stack's line-up, HSE06 edges for the channel, and dielectric-dependent PBE0 edges for the vibrating glass. The channel is two mirrored halves, whose backs are capped with hydrogen and face each other across a gap.", "check_against_measurements": {"summary": "Barriers for holes were compared with 18 photoemission values from three groups, mostly of simple oxides on GaN. A change of insulator within one group's values was 0.63 eV off, against 1.03 eV for predicting no change, but among the metal oxides alone it was hardly better than predicting no change. Barriers for electrons failed the same check (1.6 eV off, no better than no change), and oxynitrides, the interface's own dipole and the other properties are unchecked.", "properties": {"barrier for holes": {"bar": "missed, with an error in a change of 0.63 eV, where 0.5 was allowed and predicting no change gives 1.03", "least_change_taken_as_resolved": "0.65 eV"}}, "failed": {"barrier for electrons": "an error in a change of 1.63 eV, against a bar of 0.50 and 1.60 for predicting no change"}}, "known_limit": "Against 12 measured cases on GaN and SiC, ten of this method's conduction edges were within about 0.8 eV, as often high as low. MgO's was about 3 eV too low, and that of an oxide of Al and Ti 1.5 eV too high. So a change in the barrier for electrons between insulators was no better than predicting none.", "caveats": ["By our own rule, a cell is partly crystallised if its cations' strongest Bragg peak is over half a perfect crystal's. Glassy ones have 0.15 to 0.4 of it, and some lie between.", "The hybrid's gaps of these glasses can miss those of real films by about 2 eV either way. Silica's is 9.9 eV against a measured 8.9 (Afanas'ev and Stesmans, 2000), and MgO's barriers on GaN are 2.3 eV for holes and 0.1 for electrons, against a measured 1.2 and 2.8 (Supardan and colleagues, 2019)."], "quench_ps": 13.8, "partly_crystallised": false, "strongest_bragg_peak_of_the_cations": 0.194, "barriers_ev": {"electrons": 0.294, "holes": 0.46}, "r2scan_gap_at_one_k_point_ev": 1.775, "largest_force_left_ev_angstrom": 0.164, "structure_from_learned_potential": {"lattice_angstrom": [[9.567, 5.524, 0.0], [-9.567, 5.524, 0.0], [0.0, 0.0, 46.087]], "sites_fractional": [["Ga", 0.9977, 0.502, 0.6077], ["Ga", 0.1647, 0.8349, 0.6104], ["Ga", 0.9982, 0.9974, 0.6064], ["Ga", 0.1622, 0.3318, 0.6092], ["Ga", 0.3329, 0.6714, 0.608], ["Ga", 0.33, 0.1671, 0.6096], ["Ga", 0.4996, 0.5005, 0.6089], ["Ga", 0.6641, 0.8314, 0.6072], ["Ga", 0.5027, 0.0028, 0.6077], ["Ga", 0.667, 0.3317, 0.6089], ["Ga", 0.8293, 0.6636, 0.609], ["Ga", 0.8339, 0.1647, 0.6076], ["N", 0.1655, 0.6702, 0.5947], ["N", 0.333, 0.0006, 0.5963], ["N", 0.165, 0.1668, 0.5946], ["N", 0.331, 0.5006, 0.5964], ["N", 0.4996, 0.8354, 0.5937], ["N", 0.4978, 0.3309, 0.5955], ["N", 0.6644, 0.6657, 0.5943], ["N", 0.8323, 0.9982, 0.594], ["N", 0.6679, 0.1673, 0.5943], ["N", 0.8306, 0.4983, 0.5944], ["N", 0.9979, 0.8292, 0.595], ["N", 0.9979, 0.3345, 0.5947], ["Ga", 0.1666, 0.6677, 0.5524], ["Ga", 0.3329, 0.9998, 0.553], ["Ga", 0.1669, 0.1671, 0.5523], ["Ga", 0.3331, 0.5, 0.5529], ["Ga", 0.5001, 0.8337, 0.5519], ["Ga", 0.4997, 0.3327, 0.5528], ["Ga", 0.6666, 0.6664, 0.5522], ["Ga", 0.8331, 0.9998, 0.5518], ["Ga", 0.667, 0.1671, 0.5521], ["Ga", 0.8329, 0.4997, 0.5523], ["Ga", 0.9998, 0.8319, 0.5525], ["Ga", 0.9999, 0.3337, 0.5524], ["N", 0.0, 0.5, 0.5386], ["N", 0.1667, 0.8333, 0.5386], ["N", 0.0, 0.0, 0.5386], ["N", 0.1667, 0.3333, 0.5386], ["N", 0.3333, 0.6667, 0.5386], ["N", 0.3333, 0.1667, 0.5386], ["N", 0.5, 0.5, 0.5386], ["N", 0.6667, 0.8333, 0.5386], ["N", 0.5, 0.0, 0.5386], ["N", 0.6667, 0.3333, 0.5386], ["N", 0.8333, 0.6667, 0.5386], ["N", 0.8333, 0.1667, 0.5386], ["Ga", 0.0, 0.5, 0.4961], ["Ga", 0.1667, 0.8333, 0.4961], ["Ga", 0.0, 0.0, 0.4961], ["Ga", 0.1667, 0.3333, 0.4961], ["Ga", 0.3333, 0.6667, 0.4961], ["Ga", 0.3333, 0.1667, 0.4961], ["Ga", 0.5, 0.5, 0.4961], ["Ga", 0.6667, 0.8333, 0.4961], ["Ga", 0.5, 0.0, 0.4961], ["Ga", 0.6667, 0.3333, 0.4961], ["Ga", 0.8333, 0.6667, 0.4961], ["Ga", 0.8333, 0.1667, 0.4961], ["N", 0.1667, 0.6667, 0.4822], ["N", 0.3333, 1.0, 0.4822], ["N", 0.1667, 0.1667, 0.4822], ["N", 0.3333, 0.5, 0.4822], ["N", 0.5, 0.8333, 0.4822], ["N", 0.5, 0.3333, 0.4822], ["N", 0.6667, 0.6667, 0.4822], ["N", 0.8333, 1.0, 0.4822], ["N", 0.6667, 0.1667, 0.4822], ["N", 0.8333, 0.5, 0.4822], ["N", 0.0, 0.8333, 0.4822], ["N", 1.0, 0.3333, 0.4822], ["Ga", 0.1667, 0.6667, 0.4397], ["Ga", 0.3333, 1.0, 0.4397], ["Ga", 0.1667, 0.1667, 0.4397], ["Ga", 0.3333, 0.5, 0.4397], ["Ga", 0.5, 0.8333, 0.4397], ["Ga", 0.5, 0.3333, 0.4397], ["Ga", 0.6667, 0.6667, 0.4397], ["Ga", 0.8333, 1.0, 0.4397], ["Ga", 0.6667, 0.1667, 0.4397], ["Ga", 0.8333, 0.5, 0.4397], ["Ga", 0.0, 0.8333, 0.4397], ["Ga", 1.0, 0.3333, 0.4397], ["N", 0.0, 0.5, 0.4258], ["N", 0.1667, 0.8333, 0.4258], ["N", 0.0, 0.0, 0.4258], ["N", 0.1667, 0.3333, 0.4258], ["N", 0.3333, 0.6667, 0.4258], ["N", 0.3333, 0.1667, 0.4258], ["N", 0.5, 0.5, 0.4258], ["N", 0.6667, 0.8333, 0.4258], ["N", 0.5, 0.0, 0.4258], ["N", 0.6667, 0.3333, 0.4258], ["N", 0.8333, 0.6667, 0.4258], ["N", 0.8333, 0.1667, 0.4258], ["Ga", 0.0, 0.5, 0.3834], ["Ga", 0.1667, 0.8333, 0.3834], ["Ga", 0.0, 0.0, 0.3834], ["Ga", 0.1667, 0.3333, 0.3834], ["Ga", 0.3333, 0.6667, 0.3834], ["Ga", 0.3333, 0.1667, 0.3834], ["Ga", 0.5, 0.5, 0.3834], ["Ga", 0.6667, 0.8333, 0.3834], ["Ga", 0.5, 0.0, 0.3834], ["Ga", 0.6667, 0.3333, 0.3834], ["Ga", 0.8333, 0.6667, 0.3834], ["Ga", 0.8333, 0.1667, 0.3834], ["N", 0.1667, 0.6667, 0.3695], ["N", 0.3333, 1.0, 0.3695], ["N", 0.1667, 0.1667, 0.3695], ["N", 0.3333, 0.5, 0.3695], ["N", 0.5, 0.8333, 0.3695], ["N", 0.5, 0.3333, 0.3695], ["N", 0.6667, 0.6667, 0.3695], ["N", 0.8333, 1.0, 0.3695], ["N", 0.6667, 0.1667, 0.3695], ["N", 0.8333, 0.5, 0.3695], ["N", 0.0, 0.8333, 0.3695], ["N", 1.0, 0.3333, 0.3695], ["H", 0.3333, 1.0, 0.3474], ["H", 0.1667, 0.1667, 0.3474], ["H", 0.3333, 0.5, 0.3474], ["H", 0.5, 0.8333, 0.3474], ["H", 0.6667, 0.6667, 0.3474], ["H", 0.6667, 0.1667, 0.3474], ["H", 0.8333, 0.5, 0.3474], ["H", 0.0, 0.8333, 0.3474], ["H", 1.0, 0.3333, 0.3474], ["Ga", 0.0006, 0.5033, 0.0005], ["Ga", 0.1645, 0.8339, 0.0004], ["Ga", 0.9979, 0.9999, 0.0011], ["Ga", 0.1776, 0.3347, 0.9977], ["Ga", 0.3278, 0.6619, 0.0007], ["Ga", 0.3305, 0.1654, 0.0009], ["Ga", 0.5017, 0.5087, 0.0016], ["Ga", 0.6682, 0.8351, 1.0], ["Ga", 0.4985, 0.0017, 0.9987], ["Ga", 0.6645, 0.3356, 0.0034], ["Ga", 0.8315, 0.6694, 0.9994], ["Ga", 0.831, 0.1717, 0.9962], ["N", 0.1646, 0.6689, 0.0145], ["N", 0.3326, 0.0015, 0.0143], ["N", 0.1655, 0.1655, 0.0139], ["N", 0.3327, 0.4995, 0.015], ["N", 0.4975, 0.8325, 0.012], ["N", 0.4947, 0.3347, 0.0136], ["N", 0.6705, 0.6727, 0.0156], ["N", 0.8333, 0.0078, 0.0134], ["N", 0.6646, 0.1666, 0.0137], ["N", 0.8338, 0.5041, 0.0147], ["N", 0.9983, 0.8326, 0.014], ["N", 0.006, 0.3351, 0.0111], ["Ga", 0.1664, 0.6671, 0.0565], ["Ga", 0.3335, 0.0001, 0.0564], ["Ga", 0.1664, 0.1668, 0.0563], ["Ga", 0.3328, 0.4994, 0.0567], ["Ga", 0.4998, 0.8332, 0.0555], ["Ga", 0.4989, 0.3336, 0.0566], ["Ga", 0.668, 0.6679, 0.0569], ["Ga", 0.8334, 0.0017, 0.0557], ["Ga", 0.6669, 0.1658, 0.056], ["Ga", 0.8342, 0.5017, 0.0567], ["Ga", 0.9995, 0.8327, 0.0562], ["Ga", 0.0009, 0.3328, 0.0548], ["N", 0.0, 0.5, 0.0702], ["N", 0.1667, 0.8333, 0.0702], ["N", 0.0, 0.0, 0.0702], ["N", 0.1667, 0.3333, 0.0702], ["N", 0.3333, 0.6667, 0.0702], ["N", 0.3333, 0.1667, 0.0702], ["N", 0.5, 0.5, 0.0702], ["N", 0.6667, 0.8333, 0.0702], ["N", 0.5, 0.0, 0.0702], ["N", 0.6667, 0.3333, 0.0702], ["N", 0.8333, 0.6667, 0.0702], ["N", 0.8333, 0.1667, 0.0702], ["Ga", 0.0, 0.5, 0.1127], ["Ga", 0.1667, 0.8333, 0.1127], ["Ga", 0.0, 0.0, 0.1127], ["Ga", 0.1667, 0.3333, 0.1127], ["Ga", 0.3333, 0.6667, 0.1127], ["Ga", 0.3333, 0.1667, 0.1127], ["Ga", 0.5, 0.5, 0.1127], ["Ga", 0.6667, 0.8333, 0.1127], ["Ga", 0.5, 0.0, 0.1127], ["Ga", 0.6667, 0.3333, 0.1127], ["Ga", 0.8333, 0.6667, 0.1127], ["Ga", 0.8333, 0.1667, 0.1127], ["N", 0.1667, 0.6667, 0.1266], ["N", 0.3333, 1.0, 0.1266], ["N", 0.1667, 0.1667, 0.1266], ["N", 0.3333, 0.5, 0.1266], ["N", 0.5, 0.8333, 0.1266], ["N", 0.5, 0.3333, 0.1266], ["N", 0.6667, 0.6667, 0.1266], ["N", 0.8333, 1.0, 0.1266], ["N", 0.6667, 0.1667, 0.1266], ["N", 0.8333, 0.5, 0.1266], ["N", 0.0, 0.8333, 0.1266], ["N", 1.0, 0.3333, 0.1266], ["Ga", 0.1667, 0.6667, 0.1691], ["Ga", 0.3333, 1.0, 0.1691], ["Ga", 0.1667, 0.1667, 0.1691], ["Ga", 0.3333, 0.5, 0.1691], ["Ga", 0.5, 0.8333, 0.1691], ["Ga", 0.5, 0.3333, 0.1691], ["Ga", 0.6667, 0.6667, 0.1691], ["Ga", 0.8333, 1.0, 0.1691], ["Ga", 0.6667, 0.1667, 0.1691], ["Ga", 0.8333, 0.5, 0.1691], ["Ga", 0.0, 0.8333, 0.1691], ["Ga", 1.0, 0.3333, 0.1691], ["N", 0.0, 0.5, 0.1829], ["N", 0.1667, 0.8333, 0.1829], ["N", 0.0, 0.0, 0.1829], ["N", 0.1667, 0.3333, 0.1829], ["N", 0.3333, 0.6667, 0.1829], ["N", 0.3333, 0.1667, 0.1829], ["N", 0.5, 0.5, 0.1829], ["N", 0.6667, 0.8333, 0.1829], ["N", 0.5, 0.0, 0.1829], ["N", 0.6667, 0.3333, 0.1829], ["N", 0.8333, 0.6667, 0.1829], ["N", 0.8333, 0.1667, 0.1829], ["Ga", 0.0, 0.5, 0.2254], ["Ga", 0.1667, 0.8333, 0.2254], ["Ga", 0.0, 0.0, 0.2254], ["Ga", 0.1667, 0.3333, 0.2254], ["Ga", 0.3333, 0.6667, 0.2254], ["Ga", 0.3333, 0.1667, 0.2254], ["Ga", 0.5, 0.5, 0.2254], ["Ga", 0.6667, 0.8333, 0.2254], ["Ga", 0.5, 0.0, 0.2254], ["Ga", 0.6667, 0.3333, 0.2254], ["Ga", 0.8333, 0.6667, 0.2254], ["Ga", 0.8333, 0.1667, 0.2254], ["N", 0.1667, 0.6667, 0.2393], ["N", 0.3333, 1.0, 0.2393], ["N", 0.1667, 0.1667, 0.2393], ["N", 0.3333, 0.5, 0.2393], ["N", 0.5, 0.8333, 0.2393], ["N", 0.5, 0.3333, 0.2393], ["N", 0.6667, 0.6667, 0.2393], ["N", 0.8333, 1.0, 0.2393], ["N", 0.6667, 0.1667, 0.2393], ["N", 0.8333, 0.5, 0.2393], ["N", 0.0, 0.8333, 0.2393], ["N", 1.0, 0.3333, 0.2393], ["H", 0.3333, 1.0, 0.2614], ["H", 0.1667, 0.1667, 0.2614], ["H", 0.3333, 0.5, 0.2614], ["H", 0.5, 0.8333, 0.2614], ["H", 0.6667, 0.6667, 0.2614], ["H", 0.6667, 0.1667, 0.2614], ["H", 0.8333, 0.5, 0.2614], ["H", 0.0, 0.8333, 0.2614], ["H", 1.0, 0.3333, 0.2614], ["O", 0.0328, 0.4328, 0.8186], ["O", 0.107, 0.6392, 0.9117], ["O", 0.19, 0.7333, 0.7082], ["Si", 0.676, 0.9931, 0.8453], ["Nb", 0.6608, 0.4411, 0.8559], ["Si", 0.3331, 0.5379, 0.8694], ["N", 0.8646, 0.025, 0.7496], ["N", 0.7703, 0.8166, 0.7025], ["Nb", 0.4145, 0.9038, 0.7935], ["O", 0.7795, 0.5548, 0.7036], ["N", 0.0901, 0.3048, 0.7324], ["O", 0.7291, 0.6433, 0.8561], ["Nb", 0.1527, 0.9197, 0.7418], ["Nb", 0.0087, 0.0586, 0.7898], ["N", 0.301, 0.3807, 0.8542], ["N", 0.5297, 0.8216, 0.7644], ["N", 0.7036, 0.0081, 0.6961], ["Si", 0.3161, 0.7573, 0.7311], ["O", 0.8844, 0.3118, 0.6918], ["N", 0.681, 0.7073, 0.909], ["O", 0.7547, 0.4763, 0.9133], ["O", 0.3191, 0.5312, 0.9045], ["O", 0.1541, 0.854, 0.6519], ["N", 0.4081, 0.0566, 0.8066], ["Nb", 0.1193, 0.8052, 0.8998], ["O", 0.2815, 0.1387, 0.6493], ["O", 0.5865, 0.6325, 0.8036], ["Nb", 0.8131, 0.3823, 0.9402], ["Nb", 0.1437, 0.0018, 0.6722], ["Nb", 0.06, 0.314, 0.6851], ["O", 0.1202, 0.3016, 0.648], ["O", 0.2925, 0.0748, 0.7075], ["N", 0.0392, 0.8596, 0.707], ["Si", 0.8888, 0.1897, 0.9264], ["N", 0.8077, 0.2038, 0.9565], ["O", 0.7125, 0.8686, 0.961], ["Nb", 0.6439, 0.5577, 0.9351], ["Si", 0.8976, 0.2767, 0.8121], ["Nb", 0.6505, 0.471, 0.6687], ["N", 0.0271, 0.1055, 0.6939], ["O", 0.9717, 0.5128, 0.9603], ["O", 0.5365, 0.5746, 0.9645], ["Nb", 0.5402, 0.3625, 0.7766], ["O", 0.9879, 0.4943, 0.7619], ["Nb", 0.822, 0.958, 0.674], ["N", 0.2836, 0.6019, 0.7477], ["N", 0.7816, 0.3764, 0.8586], ["N", 0.2781, 0.4639, 0.7937], ["O", 0.4767, 0.3777, 0.9291], ["O", 0.8083, 0.2445, 0.9027], ["N", 0.1937, 0.5026, 0.6883], ["N", 0.0462, 0.3392, 0.9258], ["O", 0.5358, 0.0199, 0.6491], ["Si", 0.4576, 0.1989, 0.7133], ["O", 0.9962, 0.982, 0.9612], ["O", 0.1041, 0.7648, 0.86], ["O", 0.8637, 0.886, 0.8024], ["Nb", 0.1119, 0.6313, 0.8325], ["N", 0.6538, 0.8342, 0.6486], ["N", 0.3102, 0.882, 0.7528], ["O", 0.4511, 0.7992, 0.7087], ["O", 0.2727, 0.1188, 0.8525], ["Si", 0.3245, 0.2563, 0.8732], ["Si", 0.3229, 0.9863, 0.9472], ["O", 0.9815, 0.9678, 0.6469], ["Nb", 0.7619, 0.6933, 0.7887], ["Si", 0.2561, 0.3388, 0.8182], ["Si", 0.867, 0.4822, 0.7845], ["Nb", 0.5134, 0.8545, 0.668], ["O", 0.1046, 0.1961, 0.8201], ["O", 0.7194, 0.8856, 0.8602], ["O", 0.015, 0.5333, 0.6475], ["O", 0.5124, 0.4852, 0.6485], ["O", 0.4937, 0.3228, 0.8758], ["O", 0.6738, 0.3721, 0.9639], ["Si", 0.3182, 0.2682, 0.9376], ["Si", 0.2894, 0.0981, 0.8177], ["O", 0.2251, 0.5863, 0.8579], ["O", 0.8736, 0.0441, 0.9156], ["O", 0.6159, 0.0624, 0.8695], ["O", 0.4841, 0.2188, 0.7488], ["O", 0.7934, 0.623, 0.6477], ["O", 0.932, 0.6041, 0.8096], ["Nb", 0.1243, 0.4331, 0.7639], ["N", 0.6752, 0.3228, 0.6511], ["N", 0.8243, 0.1618, 0.8401], ["O", 0.3202, 0.1353, 0.9564], ["O", 0.3437, 0.2619, 0.8037], ["O", 0.5711, 0.9245, 0.8185], ["O", 0.4941, 0.6523, 0.8633], ["O", 0.8228, 0.1399, 0.6479], ["O", 0.4667, 0.006, 0.9594], ["Nb", 0.8516, 0.7203, 0.7233], ["O", 0.9797, 0.8359, 0.9097], ["O", 0.2951, 0.9595, 0.9121], ["N", 0.7035, 0.727, 0.753], ["O", 0.4709, 0.4595, 0.7573], ["O", 0.8136, 0.6839, 0.9588], ["Nb", 0.848, 0.8805, 0.9363], ["O", 0.2634, 0.5968, 0.9639], ["Si", 0.658, 0.7264, 0.8725], ["Nb", 0.7107, 0.1924, 0.6741], ["Nb", 0.1684, 0.6386, 0.6714], ["O", 0.2489, 0.2131, 0.9051], ["O", 0.247, 0.3215, 0.9608], ["Nb", 0.4498, 0.6192, 0.7713], ["O", 0.505, 0.3455, 0.6977], ["O", 0.566, 0.1493, 0.7022], ["O", 0.977, 0.7746, 0.7589], ["O", 0.7901, 0.3198, 0.7961], ["O", 0.1843, 0.8547, 0.9606], ["O", 0.1374, 0.992, 0.8039], ["O", 0.9606, 0.225, 0.7855], ["Nb", 0.1753, 0.5224, 0.929], ["Nb", 0.6884, 0.8964, 0.7349], ["N", 0.7363, 0.5054, 0.7696], ["Si", 0.7571, 0.2195, 0.8682], ["Si", 0.0242, 0.1264, 0.731], ["N", 0.1197, 0.0779, 0.7535], ["N", 0.2507, 0.7434, 0.8084], ["O", 0.5961, 0.3915, 0.818], ["N", 0.3417, 0.7232, 0.6485]]}, "structure_after_r2scan": {"lattice_angstrom": [[9.567, 5.524, 0.0], [-9.567, 5.524, 0.0], [0.0, 0.0, 46.087]], "sites_fractional": [["Ga", 0.9992, 0.5002, 0.6081], ["Ga", 0.1651, 0.8319, 0.6107], ["Ga", 0.9981, 0.9946, 0.6077], ["Ga", 0.1622, 0.3284, 0.6099], ["Ga", 0.334, 0.6693, 0.6091], ["Ga", 0.329, 0.163, 0.6104], ["Ga", 0.5003, 0.4979, 0.6096], ["Ga", 0.6661, 0.8299, 0.6082], ["Ga", 0.5034, 0.0009, 0.6079], ["Ga", 0.6681, 0.33, 0.6094], ["Ga", 0.8302, 0.6614, 0.6096], ["Ga", 0.8346, 0.1636, 0.6076], ["N", 0.1673, 0.6683, 0.595], ["N", 0.3334, 0.998, 0.5963], ["N", 0.1644, 0.1637, 0.595], ["N", 0.3316, 0.4982, 0.5968], ["N", 0.5009, 0.8333, 0.5942], ["N", 0.4977, 0.3279, 0.596], ["N", 0.6651, 0.6636, 0.5947], ["N", 0.8333, 0.9966, 0.5944], ["N", 0.6683, 0.1659, 0.5943], ["N", 0.8318, 0.4966, 0.5946], ["N", 0.9984, 0.8273, 0.5951], ["N", 0.9993, 0.3331, 0.5948], ["Ga", 0.1669, 0.6676, 0.5527], ["Ga", 0.3329, 0.9996, 0.5532], ["Ga", 0.1666, 0.1666, 0.5527], ["Ga", 0.3331, 0.4998, 0.5534], ["Ga", 0.5001, 0.8333, 0.5523], ["Ga", 0.4996, 0.3323, 0.5532], ["Ga", 0.6667, 0.6662, 0.5526], ["Ga", 0.8333, 0.9994, 0.5522], ["Ga", 0.667, 0.1671, 0.5522], ["Ga", 0.833, 0.4996, 0.5526], ["Ga", 0.9998, 0.8318, 0.5528], ["Ga", 0.0002, 0.3337, 0.5526], ["N", 0.0, 0.5, 0.5386], ["N", 0.1667, 0.8333, 0.5386], ["N", 0.0, 0.0, 0.5386], ["N", 0.1667, 0.3333, 0.5386], ["N", 0.3333, 0.6667, 0.5386], ["N", 0.3333, 0.1667, 0.5386], ["N", 0.5, 0.5, 0.5386], ["N", 0.6667, 0.8333, 0.5386], ["N", 0.5, 0.0, 0.5386], ["N", 0.6667, 0.3333, 0.5386], ["N", 0.8333, 0.6667, 0.5386], ["N", 0.8333, 0.1667, 0.5386], ["Ga", 0.0, 0.5, 0.4961], ["Ga", 0.1667, 0.8333, 0.4961], ["Ga", 0.0, 0.0, 0.4961], ["Ga", 0.1667, 0.3333, 0.4961], ["Ga", 0.3333, 0.6667, 0.4961], ["Ga", 0.3333, 0.1667, 0.4961], ["Ga", 0.5, 0.5, 0.4961], ["Ga", 0.6667, 0.8333, 0.4961], ["Ga", 0.5, 0.0, 0.4961], ["Ga", 0.6667, 0.3333, 0.4961], ["Ga", 0.8333, 0.6667, 0.4961], ["Ga", 0.8333, 0.1667, 0.4961], ["N", 0.1667, 0.6667, 0.4822], ["N", 0.3333, 1.0, 0.4822], ["N", 0.1667, 0.1667, 0.4822], ["N", 0.3333, 0.5, 0.4822], ["N", 0.5, 0.8333, 0.4822], ["N", 0.5, 0.3333, 0.4822], ["N", 0.6667, 0.6667, 0.4822], ["N", 0.8333, 1.0, 0.4822], ["N", 0.6667, 0.1667, 0.4822], ["N", 0.8333, 0.5, 0.4822], ["N", 0.0, 0.8333, 0.4822], ["N", 1.0, 0.3333, 0.4822], ["Ga", 0.1667, 0.6667, 0.4397], ["Ga", 0.3333, 1.0, 0.4397], ["Ga", 0.1667, 0.1667, 0.4397], ["Ga", 0.3333, 0.5, 0.4397], ["Ga", 0.5, 0.8333, 0.4397], ["Ga", 0.5, 0.3333, 0.4397], ["Ga", 0.6667, 0.6667, 0.4397], ["Ga", 0.8333, 1.0, 0.4397], ["Ga", 0.6667, 0.1667, 0.4397], ["Ga", 0.8333, 0.5, 0.4397], ["Ga", 0.0, 0.8333, 0.4397], ["Ga", 1.0, 0.3333, 0.4397], ["N", 0.0, 0.5, 0.4258], ["N", 0.1667, 0.8333, 0.4258], ["N", 0.0, 0.0, 0.4258], ["N", 0.1667, 0.3333, 0.4258], ["N", 0.3333, 0.6667, 0.4258], ["N", 0.3333, 0.1667, 0.4258], ["N", 0.5, 0.5, 0.4258], ["N", 0.6667, 0.8333, 0.4258], ["N", 0.5, 0.0, 0.4258], ["N", 0.6667, 0.3333, 0.4258], ["N", 0.8333, 0.6667, 0.4258], ["N", 0.8333, 0.1667, 0.4258], ["Ga", 0.0, 0.5, 0.3834], ["Ga", 0.1667, 0.8333, 0.3834], ["Ga", 0.0, 0.0, 0.3834], ["Ga", 0.1667, 0.3333, 0.3834], ["Ga", 0.3333, 0.6667, 0.3834], ["Ga", 0.3333, 0.1667, 0.3834], ["Ga", 0.5, 0.5, 0.3834], ["Ga", 0.6667, 0.8333, 0.3834], ["Ga", 0.5, 0.0, 0.3834], ["Ga", 0.6667, 0.3333, 0.3834], ["Ga", 0.8333, 0.6667, 0.3834], ["Ga", 0.8333, 0.1667, 0.3834], ["N", 0.1667, 0.6667, 0.3695], ["N", 0.3333, 1.0, 0.3695], ["N", 0.1667, 0.1667, 0.3695], ["N", 0.3333, 0.5, 0.3695], ["N", 0.5, 0.8333, 0.3695], ["N", 0.5, 0.3333, 0.3695], ["N", 0.6667, 0.6667, 0.3695], ["N", 0.8333, 1.0, 0.3695], ["N", 0.6667, 0.1667, 0.3695], ["N", 0.8333, 0.5, 0.3695], ["N", 0.0, 0.8333, 0.3695], ["N", 1.0, 0.3333, 0.3695], ["H", 0.3333, 1.0, 0.3474], ["H", 0.1667, 0.1667, 0.3474], ["H", 0.3333, 0.5, 0.3474], ["H", 0.5, 0.8333, 0.3474], ["H", 0.6667, 0.6667, 0.3474], ["H", 0.6667, 0.1667, 0.3474], ["H", 0.8333, 0.5, 0.3474], ["H", 0.0, 0.8333, 0.3474], ["H", 1.0, 0.3333, 0.3474], ["Ga", 0.0015, 0.5039, 0.0001], ["Ga", 0.1661, 0.835, 0.0003], ["Ga", 0.999, 0.0005, 0.001], ["Ga", 0.18, 0.3362, 0.997], ["Ga", 0.3281, 0.6615, 0.0005], ["Ga", 0.3319, 0.1662, 0.0007], ["Ga", 0.503, 0.5098, 0.0013], ["Ga", 0.67, 0.8362, 0.9995], ["Ga", 0.4997, 0.0019, 0.999], ["Ga", 0.6655, 0.336, 0.003], ["Ga", 0.8325, 0.6693, 0.9993], ["Ga", 0.8328, 0.1737, 0.9956], ["N", 0.1655, 0.6697, 0.0143], ["N", 0.334, 0.0025, 0.0144], ["N", 0.167, 0.1665, 0.0136], ["N", 0.3343, 0.5, 0.015], ["N", 0.4987, 0.8326, 0.0118], ["N", 0.4966, 0.3359, 0.0134], ["N", 0.6719, 0.6736, 0.0153], ["N", 0.8346, 0.0089, 0.0131], ["N", 0.6663, 0.1677, 0.0135], ["N", 0.8343, 0.5039, 0.0146], ["N", 0.9994, 0.833, 0.0139], ["N", 0.0078, 0.3364, 0.0109], ["Ga", 0.1662, 0.6671, 0.0564], ["Ga", 0.3335, 0.0003, 0.0564], ["Ga", 0.1666, 0.1672, 0.0561], ["Ga", 0.3328, 0.4992, 0.0566], ["Ga", 0.4999, 0.8331, 0.0555], ["Ga", 0.499, 0.3337, 0.0564], ["Ga", 0.6681, 0.6681, 0.0568], ["Ga", 0.8334, 0.002, 0.0556], ["Ga", 0.6672, 0.166, 0.0559], ["Ga", 0.8343, 0.5017, 0.0566], ["Ga", 0.9996, 0.8327, 0.0562], ["Ga", 0.0013, 0.333, 0.0546], ["N", 0.0, 0.5, 0.0702], ["N", 0.1667, 0.8333, 0.0702], ["N", 0.0, 0.0, 0.0702], ["N", 0.1667, 0.3333, 0.0702], ["N", 0.3333, 0.6667, 0.0702], ["N", 0.3333, 0.1667, 0.0702], ["N", 0.5, 0.5, 0.0702], ["N", 0.6667, 0.8333, 0.0702], ["N", 0.5, 0.0, 0.0702], ["N", 0.6667, 0.3333, 0.0702], ["N", 0.8333, 0.6667, 0.0702], ["N", 0.8333, 0.1667, 0.0702], ["Ga", 0.0, 0.5, 0.1127], ["Ga", 0.1667, 0.8333, 0.1127], ["Ga", 0.0, 0.0, 0.1127], ["Ga", 0.1667, 0.3333, 0.1127], ["Ga", 0.3333, 0.6667, 0.1127], ["Ga", 0.3333, 0.1667, 0.1127], ["Ga", 0.5, 0.5, 0.1127], ["Ga", 0.6667, 0.8333, 0.1127], ["Ga", 0.5, 0.0, 0.1127], ["Ga", 0.6667, 0.3333, 0.1127], ["Ga", 0.8333, 0.6667, 0.1127], ["Ga", 0.8333, 0.1667, 0.1127], ["N", 0.1667, 0.6667, 0.1266], ["N", 0.3333, 1.0, 0.1266], ["N", 0.1667, 0.1667, 0.1266], ["N", 0.3333, 0.5, 0.1266], ["N", 0.5, 0.8333, 0.1266], ["N", 0.5, 0.3333, 0.1266], ["N", 0.6667, 0.6667, 0.1266], ["N", 0.8333, 1.0, 0.1266], ["N", 0.6667, 0.1667, 0.1266], ["N", 0.8333, 0.5, 0.1266], ["N", 0.0, 0.8333, 0.1266], ["N", 1.0, 0.3333, 0.1266], ["Ga", 0.1667, 0.6667, 0.1691], ["Ga", 0.3333, 1.0, 0.1691], ["Ga", 0.1667, 0.1667, 0.1691], ["Ga", 0.3333, 0.5, 0.1691], ["Ga", 0.5, 0.8333, 0.1691], ["Ga", 0.5, 0.3333, 0.1691], ["Ga", 0.6667, 0.6667, 0.1691], ["Ga", 0.8333, 1.0, 0.1691], ["Ga", 0.6667, 0.1667, 0.1691], ["Ga", 0.8333, 0.5, 0.1691], ["Ga", 0.0, 0.8333, 0.1691], ["Ga", 1.0, 0.3333, 0.1691], ["N", 0.0, 0.5, 0.1829], ["N", 0.1667, 0.8333, 0.1829], ["N", 0.0, 0.0, 0.1829], ["N", 0.1667, 0.3333, 0.1829], ["N", 0.3333, 0.6667, 0.1829], ["N", 0.3333, 0.1667, 0.1829], ["N", 0.5, 0.5, 0.1829], ["N", 0.6667, 0.8333, 0.1829], ["N", 0.5, 0.0, 0.1829], ["N", 0.6667, 0.3333, 0.1829], ["N", 0.8333, 0.6667, 0.1829], ["N", 0.8333, 0.1667, 0.1829], ["Ga", 0.0, 0.5, 0.2254], ["Ga", 0.1667, 0.8333, 0.2254], ["Ga", 0.0, 0.0, 0.2254], ["Ga", 0.1667, 0.3333, 0.2254], ["Ga", 0.3333, 0.6667, 0.2254], ["Ga", 0.3333, 0.1667, 0.2254], ["Ga", 0.5, 0.5, 0.2254], ["Ga", 0.6667, 0.8333, 0.2254], ["Ga", 0.5, 0.0, 0.2254], ["Ga", 0.6667, 0.3333, 0.2254], ["Ga", 0.8333, 0.6667, 0.2254], ["Ga", 0.8333, 0.1667, 0.2254], ["N", 0.1667, 0.6667, 0.2393], ["N", 0.3333, 1.0, 0.2393], ["N", 0.1667, 0.1667, 0.2393], ["N", 0.3333, 0.5, 0.2393], ["N", 0.5, 0.8333, 0.2393], ["N", 0.5, 0.3333, 0.2393], ["N", 0.6667, 0.6667, 0.2393], ["N", 0.8333, 1.0, 0.2393], ["N", 0.6667, 0.1667, 0.2393], ["N", 0.8333, 0.5, 0.2393], ["N", 0.0, 0.8333, 0.2393], ["N", 1.0, 0.3333, 0.2393], ["H", 0.3333, 1.0, 0.2614], ["H", 0.1667, 0.1667, 0.2614], ["H", 0.3333, 0.5, 0.2614], ["H", 0.5, 0.8333, 0.2614], ["H", 0.6667, 0.6667, 0.2614], ["H", 0.6667, 0.1667, 0.2614], ["H", 0.8333, 0.5, 0.2614], ["H", 0.0, 0.8333, 0.2614], ["H", 1.0, 0.3333, 0.2614], ["O", 0.0399, 0.4303, 0.8209], ["O", 0.1167, 0.6385, 0.9128], ["O", 0.1958, 0.7329, 0.7092], ["Si", 0.6802, 0.9969, 0.8448], ["Nb", 0.6788, 0.4569, 0.8593], ["Si", 0.3414, 0.534, 0.8694], ["N", 0.871, 0.0155, 0.7512], ["N", 0.7628, 0.7944, 0.7067], ["Nb", 0.4205, 0.9054, 0.7928], ["O", 0.7727, 0.5439, 0.7053], ["N", 0.0957, 0.2946, 0.7321], ["O", 0.7495, 0.6643, 0.8537], ["Nb", 0.152, 0.904, 0.7401], ["Nb", 0.0148, 0.045, 0.7907], ["N", 0.305, 0.3766, 0.854], ["N", 0.5354, 0.8213, 0.766], ["N", 0.7123, 0.9978, 0.6967], ["Si", 0.3241, 0.7542, 0.7312], ["O", 0.8826, 0.3051, 0.6939], ["N", 0.6895, 0.7099, 0.9082], ["O", 0.754, 0.4764, 0.9107], ["O", 0.3293, 0.5236, 0.9047], ["O", 0.1547, 0.8401, 0.6519], ["N", 0.4327, 0.0738, 0.8049], ["Nb", 0.1269, 0.8039, 0.9005], ["O", 0.2759, 0.1238, 0.6493], ["O", 0.5753, 0.6478, 0.8079], ["Nb", 0.8113, 0.3811, 0.9393], ["Nb", 0.1404, 0.9859, 0.6731], ["Nb", 0.0564, 0.304, 0.6853], ["O", 0.1231, 0.2955, 0.6485], ["O", 0.2939, 0.0637, 0.7075], ["N", 0.0316, 0.8468, 0.7071], ["Si", 0.8934, 0.1921, 0.9258], ["N", 0.8099, 0.2056, 0.9556], ["O", 0.7167, 0.8665, 0.9606], ["Nb", 0.6466, 0.5598, 0.9349], ["Si", 0.9073, 0.2766, 0.8119], ["Nb", 0.6513, 0.468, 0.6696], ["N", 0.0237, 0.0932, 0.6945], ["O", 0.9644, 0.5084, 0.9604], ["O", 0.5366, 0.5734, 0.964], ["Nb", 0.5522, 0.3456, 0.778], ["O", 0.0035, 0.4941, 0.7632], ["Nb", 0.8215, 0.932, 0.6775], ["N", 0.2958, 0.5998, 0.7472], ["N", 0.7845, 0.3768, 0.8578], ["N", 0.2835, 0.4553, 0.7925], ["O", 0.4835, 0.3781, 0.9284], ["O", 0.8139, 0.2471, 0.9019], ["N", 0.1874, 0.4936, 0.6902], ["N", 0.0519, 0.3384, 0.9259], ["O", 0.5371, 0.0124, 0.6487], ["Si", 0.4599, 0.1867, 0.7124], ["O", 0.9996, 0.9818, 0.9614], ["O", 0.1091, 0.7601, 0.8613], ["O", 0.8708, 0.8647, 0.8036], ["Nb", 0.1202, 0.629, 0.8333], ["N", 0.6571, 0.8274, 0.6495], ["N", 0.3197, 0.8779, 0.7532], ["O", 0.4606, 0.7986, 0.7095], ["O", 0.2843, 0.1142, 0.8529], ["Si", 0.3324, 0.2542, 0.8724], ["Si", 0.328, 0.9872, 0.9471], ["O", 0.9782, 0.954, 0.6476], ["Nb", 0.7465, 0.6663, 0.7983], ["Si", 0.2654, 0.3352, 0.8177], ["Si", 0.8812, 0.487, 0.7845], ["Nb", 0.5182, 0.8515, 0.6685], ["O", 0.1176, 0.1895, 0.8195], ["O", 0.723, 0.8916, 0.8609], ["O", 0.0182, 0.5258, 0.6478], ["O", 0.5139, 0.4825, 0.6491], ["O", 0.5036, 0.3256, 0.8737], ["O", 0.6721, 0.3671, 0.9631], ["Si", 0.3248, 0.2688, 0.937], ["Si", 0.3043, 0.0977, 0.8179], ["O", 0.2357, 0.5866, 0.859], ["O", 0.8777, 0.0453, 0.9153], ["O", 0.6184, 0.0655, 0.8689], ["O", 0.4974, 0.2155, 0.7475], ["O", 0.7948, 0.6177, 0.6481], ["O", 0.941, 0.6035, 0.8109], ["Nb", 0.1397, 0.4313, 0.7624], ["N", 0.6784, 0.3202, 0.6515], ["N", 0.8297, 0.1634, 0.8402], ["O", 0.3266, 0.1367, 0.9563], ["O", 0.3649, 0.2654, 0.8059], ["O", 0.5796, 0.9276, 0.8178], ["O", 0.5034, 0.6468, 0.8637], ["O", 0.8254, 0.1454, 0.6475], ["O", 0.4706, 0.0049, 0.9597], ["Nb", 0.8362, 0.6917, 0.7306], ["O", 0.9866, 0.8335, 0.9109], ["O", 0.303, 0.961, 0.9121], ["N", 0.6916, 0.7069, 0.7578], ["O", 0.4842, 0.4449, 0.7621], ["O", 0.8144, 0.6789, 0.9586], ["Nb", 0.854, 0.8829, 0.9358], ["O", 0.2605, 0.5904, 0.9644], ["Si", 0.6678, 0.7333, 0.8719], ["Nb", 0.716, 0.1905, 0.6738], ["Nb", 0.1689, 0.6317, 0.6723], ["O", 0.2585, 0.2118, 0.9046], ["O", 0.2524, 0.3216, 0.9601], ["Nb", 0.4681, 0.6237, 0.7716], ["O", 0.503, 0.332, 0.6967], ["O", 0.5635, 0.132, 0.7011], ["O", 0.9899, 0.7612, 0.7596], ["O", 0.7997, 0.3231, 0.7962], ["O", 0.189, 0.8566, 0.9606], ["O", 0.1517, 0.9902, 0.8044], ["O", 0.968, 0.2188, 0.7864], ["Nb", 0.1857, 0.5193, 0.9283], ["Nb", 0.6942, 0.8892, 0.7369], ["N", 0.7532, 0.5131, 0.7686], ["Si", 0.7609, 0.2204, 0.8676], ["Si", 0.0286, 0.1164, 0.7315], ["N", 0.1202, 0.0631, 0.7539], ["N", 0.2617, 0.7463, 0.8097], ["O", 0.6344, 0.4504, 0.8179], ["N", 0.3442, 0.7122, 0.65]]}, "definitions": "The barrier for holes is the channel's valence edge less the insulator's, and that for electrons is the insulator's conduction edge less the channel's. By our own rule, the glass's valence edge passes over one filled level for every 20 anions, which in oxides usually puts it 0.2 to 0.7 eV under the highest, and with nitrogen can put it further. Its conduction edge passes over up to as many empty levels that are spread over fewer than ten atoms.", "run_times": ["r²SCAN and HSE06 on the channel's crystal (4 atoms): 11 s on 16 vCPUs (Intel Xeon).", "melt, quench and vibrations of the glass with PET-MAD, 6 runs (105 atoms): 771 to 2,926 s each on 4 vCPUs (AMD EPYC, Intel Xeon).", "r²SCAN relaxation of the glass in the DFT code, 6 runs (105 atoms): 146 to 592 s each on 16 vCPUs (AMD EPYC, Intel Xeon).", "levels of the glass in the DFT code, once with HSE06 and twice with dielectric-dependent PBE0, 6 runs (105 atoms): 245 to 560 s each on 16 vCPUs (AMD EPYC, Intel Xeon).", "melt and quench of the insulator on the channel with PET-MAD, 10 runs (290 atoms): 777 to 7,486 s each on 16 vCPUs (AMD EPYC, Intel Xeon).", "r²SCAN relaxation of the stack in the DFT code, 10 runs (380 atoms): 376 to 1,000 s each on 16 vCPUs (AMD EPYC, Intel Xeon)."]}